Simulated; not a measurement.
{"formula": "La2Ir3AuGe4", "space_group": "P-4m2", "property": "band gap", "method": {"name": "HSE06, without phonons or spin–orbit coupling", "program": "dft", "known_error": "In our tests HSE06 closed several narrow gaps, of up to 0.3 eV, and an optical one of 0.75 eV. A zero can also be false where the real crystal has a lower symmetry."}, "structure": {"cell": {"a": 4.368, "c": 10.111}, "sites": [["La", "2g", 0, 0.5, 0.2603], ["Ir", "1a", 0, 0, 0], ["Ir", "2g", 0, 0.5, 0.6216], ["Au", "1b", 0.5, 0.5, 0], ["Ge", "1c", 0.5, 0.5, 0.5], ["Ge", "1d", 0, 0, 0.5], ["Ge", "2g", 0, 0.5, 0.8625]], "relaxed_in": "r²SCAN", "starting_structure": "a calculated one from the Alexandria database"}, "values": {"band_gap_eV": 0.0, "band_gap_with_spin_orbit_eV": null}, "ground_state": {"method": "r²SCAN", "program": "dft", "energy_above_hull_meV_per_atom": 64, "band_gap_eV": 0.0, "band_gap_with_spin_orbit_eV": 0.0, "magnetic_order": "none"}, "notes_on_the_results": {"notes": ["HSE06 with spin–orbit coupling wasn't run, since so plain a metal would have no gap with it either."]}, "run_times": {"this_property": ["HSE06 single point with band energies (10 atoms, 72 k-points, bands at 4 k-points): 33 s on 16 vCPUs (AMD EPYC)."]}}